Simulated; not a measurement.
{"material": "amorphous Ta₆₇Ga₁₉Ba₁₄ oxide", "nominal_atomic_percent": {"Ba": 4.52, "Ga": 6.13, "O": 67.74, "Ta": 21.61}, "how_its_cells_were_made": "The learned potential PET-MAD-S 1.6 cooled 6 melts of about 101 atoms (starting temperature 3900 to 4500 K) at 85 to 99 K/ps, with its pressure corrected to DFT's, to 45% of their starting temperature, and then to 300 K in a few ps. VASP, in r²SCAN+rVV10 without spin, then relaxed each glass's atoms and volume at 0 K. Springs kept the hot anions from pairing. So fast a quench leaves more disorder than a real glass has, and the composition may really crystallise or unmix.", "cells": 6, "density": {"method": "The volume that VASP's r²SCAN+rVV10 gave after the learned potential's quench.", "known_error": "It was 4% from the measured density (root mean square) in 45 oxide glasses and dense films.", "g_per_cm3": 7.12}, "thermal_conductivity": {"method": "Calculated by the harmonic theory of Allen and Feldman, in r²SCAN+rVV10 without spin, by our plane-wave PAW DFT code. That relaxed each cell's atoms again at its volume, to 0.003 eV/Å, and found its force constants by perturbation theory, at 500 eV and Γ. They were interpolated to 4×4×4 wavevectors, with the long-ranged forces of the Born charges. A mode's diffusivity sums its couplings to the others by the heat flux, and we gave that sum's delta function a Gaussian's standard deviation of 0.99 to 1.1 meV, which is four spacings of the lower half of the modes. The modes have Bose–Einstein statistics, and the structure is frozen at every temperature. Anharmonicity, the long free paths of sound waves, any electrons' heat and a film's interfaces are left out.", "known_error": "It usually reads low, and it failed its check on films. For about 55 bulk oxide glasses at room temperature, it gave a median 0.8 of the measured value, and 0.65 to 1.1 for eight in ten. About a quarter of those were measured as diffusivities, which we multiplied by our own heat capacities. For 19 oxide and nitride films the median was 0.8 too, but that range was 0.5 to 1.6, and it predicted the changes between one laboratory's films no better than assuming none. In–Zn and In–Ga–Zn oxides read 0.45 to 0.75, and no oxide of Hf or Zr could be checked. Other temperatures are nearly unchecked, and the cold values can be much lower still, as Si₃N₄'s was at 100 K.", "numerical_tests": "In tests on three to fourteen oxide cells each, other k-points, a higher cutoff or HSE06 moved the value at 300 K by under 2%. Twice the atoms moved Al₂O₃'s by 2%, and SiO₂'s by −1 ± 8%. VASP's force constants, with our own sum, agreed within 3% in two cells.", "cautions": ["Some of these results are doubtful; see the notes after them."], "at_300_k_w_per_m_k": 0.63, "its_standard_error_over_the_cells": 0.02, "by_cell_at_300_k_w_per_m_k": {"1": 0.702, "2": 0.563, "3": 0.638, "4": 0.657, "5": 0.565, "6": 0.657}, "thermal_diffusivity_at_300_k_mm2_per_s": 0.286, "by_temperature_w_per_m_k": {"100 K": 0.343, "150 K": 0.451, "200 K": 0.529, "250 K": 0.587, "300 K": 0.63, "400 K": 0.687, "500 K": 0.72, "600 K": 0.741}, "notes_on_the_results": {"cautions": ["In cell 4, some interpolated modes away from Γ are imaginary, and are left out."]}}, "minimum_thermal_conductivity": {"method": "Cahill and Pohl's formula, for comparison, with the speeds of sound from Voigt's averages of VASP's r²SCAN+rVV10 elastic constants. For those a learned potential proposed how the ions follow a strain.", "known_error": "For about 75 oxides and nitrides, the value at 300 K was a median 1.0 times the measured one, and 0.7 to 1.6 for eight in ten. Such cells' Young's moduli average about a fifth under the measured ones, so the speeds are probably a tenth low.", "longitudinal_and_transverse_speeds_km_per_s": [3.97, 2.14], "at_300_k_w_per_m_k": 0.73, "at_high_temperature_w_per_m_k": 0.78}, "thermodynamics": {"method": "Our harmonic sums over the same r²SCAN+rVV10 modes of our DFT code, at constant volume.", "known_error": "They weren't checked against measurements. They leave out anharmonicity, expansion, the glass transition and the configurational entropy.", "heat_capacity_j_per_g_k": {"100 K": 0.141, "150 K": 0.201, "200 K": 0.247, "250 K": 0.282, "300 K": 0.309, "400 K": 0.344, "500 K": 0.365, "600 K": 0.378}, "vibrational_entropy_at_300_k_j_per_k_and_mole_of_atoms": 21.4, "zero_point_energy_mev_per_atom": 69.4}, "vibrations": {"method": "Our sums over the same harmonic r²SCAN+rVV10 modes and Allen–Feldman diffusivities of our DFT code, with the cells pooled. A participation ratio is 1 where all atoms share a mode's energy equally.", "known_error": "They weren't checked against measurements. In four cells of various glasses, VASP's wavenumbers agreed within about 5 cm⁻¹ (root mean square). So small a cell describes the lowest band poorly, and overstates a localised mode's participation ratio.", "columns": ["per cent of the modes", "their mean diffusivity in mm²/s", "per cent of the conductivity at 300 K", "their mean participation ratio at Γ", "per cent of the infrared intensity at Γ, by the Born charges of every cell"], "by_wavenumber_per_cm": {"0 to 100": [12.9, 0.449, 26.9, 0.23, 1.0], "100 to 200": [18.6, 0.299, 24.9, 0.34, 4.9], "200 to 300": [16.0, 0.259, 17.3, 0.37, 11.5], "300 to 400": [12.4, 0.25, 11.6, 0.32, 14.6], "400 to 500": [11.0, 0.182, 6.5, 0.22, 13.5], "500 to 600": [8.0, 0.195, 4.3, 0.17, 16.8], "600 to 700": [7.5, 0.236, 3.9, 0.19, 20.2], "700 to 800": [5.4, 0.291, 2.8, 0.19, 10.4], "800 to 900": [4.8, 0.237, 1.6, 0.16, 4.6], "900 to 1000": [3.2, 0.102, 0.4, 0.09, 2.4], "1000 to 1100": [0.1, 0.02, 0.0, 0.06, 0.0]}}, "dielectric_response": {"method": "Perturbation theory in r²SCAN+rVV10 by our DFT code, on a shifted 2×2×2 mesh, with the ions' part from the harmonic modes at Γ. One soft mode can dominate that part in a cell, so these are medians over every cell.", "known_error": "These weren't themselves checked against measurements. In 356 oxide cells both constants were a median 2% above those of a method in VASP, whose static constant erred by about 25% against measured oxides. That one was 1.6 to 1.8 times too high for five of nine films with much La or Zr, and only 0.4 to 0.6 of the four highest measured constants, those of Nb₂O₅, SrTa₂O₆, LaLuO₃ and a bismuth borate.", "electronic_dielectric_constant": 3.97, "static_dielectric_constant": 17.2, "mean_born_charges_e": {"Ba": 2.92, "Ga": 3.32, "O": -2.3, "Ta": 5.68}}, "run_times": ["r²SCAN+rVV10 relaxation, perturbation theory with a field and Allen–Feldman sums in our DFT code, 6 runs (99 to 102 atoms): 565 to 729 s each on 16 vCPUs (AMD EPYC)."]}